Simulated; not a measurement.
{"material": "AlN with Zn on 16.7% of the cation sites and Ti on 16.7% of the cation sites, as a (0001) film at -2% biaxial strain", "wanted": "its permittivity, stiffness and piezoelectric constants", "series": ["AlN with 8 X on cation sites and 8 Ti on cation sites, in a cell of 48 formula units, as a film at -2% strain: the element X changes", "AlN with n Zn on cation sites and n Ti on cation sites, in a cell of 48 formula units, as a film at -2% strain: the number n changes", "AlN with 8 Zn on cation sites and 8 Ti on cation sites, in a cell of 48 formula units, as a film: the strain changes", "AlN with 8 Zn on cation sites and 8 X on cation sites, in a cell of 48 formula units, as a film at -2% strain: the element X changes"], "method": "Plane-wave PAW DFT in our DFT code, at 0 K, in a neutral periodic cell of 48 formula units, Al32Zn8Ti8N48, with a smooth cutoff centred at 570 eV (510 in HSE06). Structures were searched with the learned potential PET-MAD, and relaxed on the forces of r²SCAN+rVV10. The cations are in one fixed quasi-random arrangement. The film is a bulk cell with no surfaces, whose plane is held at this strain from the same composition's stress-free wurtzite phase (positive is tensile). Its height is free. Values in r²SCAN, PBEsol and LDA are each relaxed again in that functional, on its own lattice. Gaps are between the last filled and the first empty level on four k-points that include Γ, after a search for lower electronic states, and HSE06's are on the r²SCAN+rVV10 structures. Optical permittivities and Born charges are by perturbation theory, on k-points that our DFT code refines. The ions' harmonic response, the stiffness and the Berry phases are by finite differences on the k-point (¼, ¼, ¼).", "definitions": "Permittivities are relative and at fixed strain, stiffnesses are at fixed field, and piezoelectric constants are the proper ones. All are those of one domain, with no part from moving walls, hopping defects or a change of phase. Axis 3 is c, from a cation to the anion that it bonds along c, and the tensors are averaged about it. d33f = e33/C33 and e31f = e31 − e33·C13/C33 are a clamped film's, kt² = e33²/(e33² + ε₀·ε33·C33), and the sound speed is the longitudinal one at open circuit. Stiffnesses are the slopes of the stress in the strained state, and C13 is that of σ3. The effective polar frequency is that at which one vibration with all the Born charges' strength would give the ions' part of the permittivity. The shifts are means along axis 3, for a field or a strain along it, and linearity is tested only there. Coordinations are Hoppe's effective ones.", "known_errors": ["Mean errors of r²SCAN+rVV10 against measurements at room temperature, with marks that were set beforehand: undoped wurtzites' stiffness, 5% on 15 values (mark 10%); undoped wurtzites' piezoelectric constants, 17% on 6 values (mark 20%); undoped wurtzites' static permittivity, 8% on 5 values (mark 15%); AlScN's stiffness, 5% on 14 values (mark 10%) and 8% on 6 changes with doping (mark 50%); AlScN's piezoelectric constants e, 10% on 11 values (mark 20%) and 22% on 2 changes with doping (mark 50%); AlScN's piezoelectric constants d, 13% on 7 values (mark 30%); d33 in wurtzite alloys other than AlScN, 57% on 4 values (mark 30%), which misses; their gain in d33, 37% on 6 changes with doping (mark 50%); AlN alloys' coupling, 36% on 7 values (mark 30%) and 65% on 2 changes with doping (mark 50%), which misses; AlN alloys' sound speed, 6% on 5 values (mark 7%) and 20% on 3 changes with doping (mark 50%); AlN alloys' static permittivity, 19% on 8 values (mark 20%); wurtzites' optical permittivity, 12% on 11 values (mark 10%) and 37% on 5 changes with doping (mark 50%), which misses.", "For AlN and its alloys alone, the sizes were off by these amounts: static permittivity −35 to +15% (9 values); constants e −13 to +24% (14 values); constants d −22 to +28% (9 values); coupling −4 to +94% (7 values); stiffness −16 to +14% (19 values); optical permittivity −6 to −3% (3 values).", "Most alloys' measured values are films' or resonators', and laboratories differ by up to about half, so that error may not all be the method's. Strained films, GaN's piezoelectric constants and hosts other than AlN, GaN and ZnO weren't checked against measurements.", "Against denser k-meshes, in three alloys, the semilocal permittivities, stiffnesses and e33 moved by 0.2% at most, and the shears' e by under 2%.", "In 8 polar cells VASP, along our DFT code's patterns of shifts, differed on average by 12.6% in the ions' part of ε33, 1.2% in e33 and 0.3% in C33.", "In 12 nitride alloys, the standard deviation between two or three quasi-random arrangements was 0 to 8% in e33, 1 to 12% in d33f and 0 to 5% in ε33."], "phases": {"wurtzite": {"static_permittivity_33": {"r²SCAN+rVV10": 11.46, "r²SCAN": 11.52, "PBEsol": 12.33, "LDA": 12.04}, "static_permittivity_11": {"r²SCAN+rVV10": 9.63, "r²SCAN": 9.65, "PBEsol": 10.33, "LDA": 10.12}, "optical_permittivity_33": {"r²SCAN+rVV10": 5.58, "r²SCAN": 5.55, "PBEsol": 6.16, "LDA": 6.1}, "optical_permittivity_11": {"r²SCAN+rVV10": 5.28, "r²SCAN": 5.26, "PBEsol": 5.79, "LDA": 5.74}, "e33_C_per_m2": {"r²SCAN+rVV10": 1.1, "r²SCAN": 1.04, "PBEsol": 1.16, "LDA": 1.25}, "e31_C_per_m2": {"r²SCAN+rVV10": -0.66, "r²SCAN": -0.64, "PBEsol": -0.69, "LDA": -0.72}, "e15_C_per_m2": {"r²SCAN+rVV10": -0.37, "r²SCAN": -0.35, "PBEsol": -0.39, "LDA": -0.41}, "d33f_pm_per_V": {"r²SCAN+rVV10": 3.11, "r²SCAN": 2.93, "PBEsol": 3.51, "LDA": 3.6}, "e31f_C_per_m2": {"r²SCAN+rVV10": -1.06, "r²SCAN": -1.01, "PBEsol": -1.13, "LDA": -1.2}, "thickness_coupling_kt2_percent": {"r²SCAN+rVV10": 3.3, "r²SCAN": 2.9, "PBEsol": 3.6, "LDA": 4.0}, "C33_GPa": {"r²SCAN+rVV10": 354, "r²SCAN": 353, "PBEsol": 331, "LDA": 347}, "C11_GPa": {"r²SCAN+rVV10": 367, "r²SCAN": 366, "PBEsol": 342, "LDA": 359}, "C12_GPa": {"r²SCAN+rVV10": 166, "r²SCAN": 163, "PBEsol": 160, "LDA": 169}, "C13_GPa": {"r²SCAN+rVV10": 128, "r²SCAN": 125, "PBEsol": 127, "LDA": 136}, "C44_GPa": {"r²SCAN+rVV10": 88, "r²SCAN": 88, "PBEsol": 79, "LDA": 82}, "sound_speed_along_c_km_per_s": {"r²SCAN+rVV10": 9.6, "r²SCAN": 9.58, "PBEsol": 9.31, "LDA": 9.43}, "gap_eV": {"r²SCAN+rVV10": 1.44, "r²SCAN": 1.46, "PBEsol": 1.22, "LDA": 1.19, "HSE06": 2.35}, "lattice_constants_A": {"r²SCAN+rVV10": [3.1, 5.108], "r²SCAN": [3.105, 5.116], "PBEsol": [3.105, 5.113], "LDA": [3.08, 5.071]}, "what_explains_them_in_r²SCAN+rVV10": {"c_over_a": 1.647, "mean_u": 0.3763, "least_and_most_buckling_of_a_column_A": [0.52, 0.71], "volume_per_cation_site_A3": 21.26, "density_g_per_cm3": 3.973, "by_element": {"Al": {"coordination": 3.9, "bond_A": 1.874, "bader_charge_e": 2.5, "born_charge_11_33_e": [2.67, 2.78], "shift_against_N_pm_per_MV_per_cm": 0.22, "shift_against_N_pm_per_percent_of_strain": 0.77}, "Zn": {"coordination": 3.9, "bond_A": 2.003, "bader_charge_e": 1.1, "born_charge_11_33_e": [1.78, 1.98], "shift_against_N_pm_per_MV_per_cm": 0.27, "shift_against_N_pm_per_percent_of_strain": 0.87}, "Ti": {"coordination": 3.9, "bond_A": 1.906, "bader_charge_e": 2.03, "born_charge_11_33_e": [3.56, 3.76], "shift_against_N_pm_per_MV_per_cm": 0.26, "shift_against_N_pm_per_percent_of_strain": 1.45}, "N": {"coordination": 3.9, "bond_A": 1.895, "bader_charge_e": -2.19, "born_charge_11_33_e": [-2.67, -2.81]}}, "mean_stress_in_the_plane_GPa": -8.3, "effective_polar_frequency_11_33_per_cm": [637, 575], "ions'_part_of_the_permittivity_33": {"linear": 5.88, "between fields of ±1 MV/cm": 5.87}, "with_the_ions_clamped": {"e33_C_per_m2": -0.82, "C33_GPa": 460}, "ions'_part_of_e33_C_per_m2": {"linear": 1.92, "between strains of ±0.5%": 1.92}}}}, "changes": {"from": "AlN with Zn on 16.7% of the cation sites and Ti on 16.7% of the cation sites, as a (0001) film at 0% biaxial strain", "the wurtzite phase's static permittivity along c": {"r²SCAN+rVV10": -0.84, "r²SCAN": -0.83, "PBEsol": -0.95, "LDA": -0.94, "methods_agree_on_the_sign": "yes"}, "the wurtzite phase's e33, in C/m²": {"r²SCAN+rVV10": -0.51, "r²SCAN": -0.49, "PBEsol": -0.54, "LDA": -0.57, "methods_agree_on_the_sign": "yes"}, "the wurtzite phase's d33 with its plane clamped, in pm/V": {"r²SCAN+rVV10": -2.31, "r²SCAN": -2.21, "PBEsol": -2.7, "LDA": -2.76, "methods_agree_on_the_sign": "yes"}, "the wurtzite phase's thickness coupling kt², in %": {"r²SCAN+rVV10": -4.1, "r²SCAN": -3.8, "PBEsol": -4.7, "LDA": -5.1, "methods_agree_on_the_sign": "yes"}, "the wurtzite phase's C33, in GPa": {"r²SCAN+rVV10": 57, "r²SCAN": 55, "PBEsol": 57, "LDA": 61, "methods_agree_on_the_sign": "yes"}}, "r²SCAN+rVV10_structure_of_the_wurtzite_phase": {"cell_A": [[9.301, 0.0, 0.0], [0.0, 10.74, 0.0], [0.0, 0.0, 10.215]], "fractional_positions": {"Al": "0.9957 0.0025 0.9988; 0.1655 0.2459 0.0017; 0.0033 0.1638 0.2506; 0.9966 0.0034 0.5030; 0.1666 0.2463 0.5042; 0.0000 0.1669 0.7494; 0.1650 0.4124 0.7464; 0.9972 0.6695 0.2571; 0.1646 0.9241 0.2507; 0.9988 0.4986 0.5090; 0.9936 0.6675 0.7444; 0.1648 0.9231 0.7480; 0.3302 0.1649 0.2516; 0.5002 0.4105 0.2507; 0.5008 0.2454 0.5008; 0.3334 0.4980 0.9998; 0.5041 0.7521 0.9909; 0.5016 0.9244 0.2543; 0.5070 0.7560 0.5035; 0.5007 0.9167 0.7484; 0.8336 0.2446 0.9948; 0.6661 0.1626 0.2533; 0.6667 0.0002 0.5003; 0.8337 0.2455 0.5030; 0.6655 0.1647 0.7439; 0.8304 0.4141 0.7458; 0.6641 0.4994 0.9939; 0.8328 0.9228 0.2550; 0.6684 0.4986 0.5050; 0.8323 0.7547 0.5035; 0.6671 0.6670 0.7493; 0.8327 0.9195 0.7497", "Zn": "0.1680 0.4102 0.2557; 0.3406 0.9971 0.0023; 0.3384 0.0039 0.5038; 0.3348 0.1635 0.7469; 0.5031 0.4126 0.7487; 0.3361 0.6720 0.7499; 0.6669 0.9967 0.0004; 0.8254 0.7572 0.9986", "Ti": "0.9994 0.4988 0.9946; 0.1626 0.7555 0.9960; 0.1669 0.7552 0.5021; 0.4999 0.2460 0.9972; 0.3347 0.6680 0.2406; 0.3344 0.4964 0.5028; 0.8365 0.4127 0.2504; 0.6693 0.6685 0.2491", "N": "0.9979 0.0002 0.1872; 0.1643 0.2417 0.1847; 0.9992 0.1672 0.4362; 0.1622 0.4177 0.4505; 0.9985 0.0034 0.6863; 0.1553 0.2531 0.6857; 0.0004 0.1684 0.9375; 0.1686 0.4148 0.9376; 0.9933 0.5084 0.1857; 0.1592 0.7530 0.1922; 0.9970 0.6634 0.4421; 0.1520 0.9136 0.4340; 0.9977 0.5001 0.6935; 0.1527 0.7562 0.6857; 0.0035 0.6610 0.9303; 0.1566 0.9159 0.9344; 0.3327 0.9981 0.2022; 0.5018 0.2473 0.1926; 0.3319 0.1792 0.4335; 0.5076 0.4157 0.4353; 0.3324 0.9874 0.6938; 0.5097 0.2451 0.6786; 0.3315 0.1738 0.9462; 0.4978 0.4183 0.9504; 0.3428 0.5017 0.1879; 0.5033 0.7551 0.1845; 0.3407 0.6697 0.4325; 0.5119 0.9116 0.4344; 0.3234 0.4980 0.6824; 0.5109 0.7516 0.6827; 0.3316 0.6660 0.9560; 0.5021 0.9070 0.9291; 0.6684 0.0009 0.1992; 0.8339 0.2473 0.1854; 0.6698 0.1672 0.4370; 0.8356 0.4153 0.4396; 0.6685 0.9997 0.6847; 0.8342 0.2498 0.6875; 0.6698 0.1744 0.9294; 0.8304 0.4138 0.9373; 0.6674 0.4962 0.1867; 0.8349 0.7534 0.2026; 0.6698 0.6642 0.4372; 0.8351 0.9178 0.4409; 0.6780 0.5056 0.6846; 0.8321 0.7520 0.6873; 0.6594 0.6589 0.9355; 0.8435 0.9221 0.9296"}}, "run_times": ["one phase's search with PET-MAD, and its r²SCAN+rVV10 relaxations in our DFT code, 2 runs (96 atoms): 131 to 194 s each on 8 vCPUs (AMD EPYC).", "one phase's r²SCAN+rVV10 relaxations in our DFT code as a clamped film, with starts and steps from PET-MAD (96 atoms): 188 s on 8 vCPUs (Intel Xeon).", "r²SCAN+rVV10 relaxations and responses to fields and strains, for 1 phase, in our DFT code (96 atoms): 1,197 s on 16 vCPUs (Intel Xeon 6975P-C).", "the phases relaxed again in r²SCAN, in our DFT code, with steps from PET-MAD (96 atoms): 82 s on 8 vCPUs (AMD EPYC).", "r²SCAN relaxations and responses to fields and strains, for 1 phase, in our DFT code (96 atoms): 1,125 s on 16 vCPUs (Intel Xeon Platinum 8259CL).", "the phases relaxed again in PBEsol, in our DFT code, with steps from PET-MAD (96 atoms): 156 s on 8 vCPUs (Intel Xeon).", "PBEsol relaxations and responses to fields and strains, for 1 phase, in our DFT code (96 atoms): 1,181 s on 16 vCPUs (Intel Xeon).", "the phases relaxed again in LDA, in our DFT code, with steps from PET-MAD (96 atoms): 70 s on 8 vCPUs (AMD EPYC).", "LDA relaxations and responses to fields and strains, for 1 phase, in our DFT code (96 atoms): 355 s on 16 vCPUs (Intel Xeon).", "HSE06 single points in our DFT code, with a search for lower electronic states (96 atoms): 279 s on 16 vCPUs (Intel Xeon)."]}